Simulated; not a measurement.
{"material": "amorphous SiO₂/largely crystalline HfO₂ with an oxide layer of 75% Dy and 25% Ce", "family": "dipole layers between amorphous silica and largely crystalline hafnia", "design": {"dopant": "Ce", "codopant": "Dy", "share": 75}, "added_cations_1e14_per_cm2": {"Ce": 1.81, "Dy": 5.44}, "method": "Learned potentials made this structure. NEP89 quenched the two films, and PET-MAD relaxed them, and then, with every mass set to 25 u, melted the middle of the stack at 5000 K, held it at 3200 K for 4.5 ps, cooled it to 1400 K in 9 ps and then to 100 K, and relaxed it. r²SCAN in our DFT code at 500 eV (PAW, Γ point, dipole correction) then relaxed it for up to 12 steps, towards 0.12 eV/Å. Atoms tagged 0 stayed where the potentials put them, and those tagged 2 moved as one body. The undoped stacks' and crystalline oxides' values were calculated beforehand in our DFT code, with the same PAW files. A threshold shift is the vacuum step of a blank, which is the same stack with a layer of HfO₂, less this stack's. The learned potential is poor for open 4f shells, so it melted Y in place of Dy, and only the DFT relaxation tells the two apart. There Dy is trivalent, with its 4f electrons held in the core, so their levels are left out of the gap.", "check_against_measurements": "This method missed its check: for six elements, differences between mean shifts were 0.32 V off, where 0.25 was allowed and predicting no change gives 0.44. That supports a large change's direction, and not its size. The other quantities are unchecked. No measured shift was compared for Ce. Measured with Dy alone, in other stacks: about −0.25 V from a 1 nm cap, of which an unknown share reached the interface (Van Elshocht et al., Journal of Vacuum Science and Technology B 27, 209, 2009).", "limits": "There is no silicon channel, gate metal or fixed charge, and the layer was put at the interface by hand. The potentials have no explicit long-range electrostatics. PET-MAD's energies favour large dipoles more than r²SCAN's do, so it probably exaggerates differences between layers. The slab's free faces can set its gap. The melt's height is fixed by an assumed volume for each oxide, which the added thickness mostly repeats.", "note": "This is one small glass. Its step scatters from glass to glass by 0.6 to 1.2 V, depending on the layer, so only the mean of many is a prediction. A state's shares are as our DFT code divides it among the atoms, and another division would give other shares.", "caution": "Some of these results are doubtful; see the notes after them.", "zero_of_the_shifts": "The blank only adds HfO₂ to HfO₂, which should shift nothing, yet its vacuum step lies 0.26 ± 0.05 V from that of the stack with no layer, for an unknown cause. So the zero of these shifts is unsure by about that much, and those from the blank were mostly more negative than the measured ones.", "threshold_shift_of_all_cells_V": {"mean": -0.515, "standard_error": 0.065, "cells": 123, "mean_from_the_stack_with_no_layer": -0.246}, "r2SCAN": {"vacuum_step_hafnia_less_silica_eV": -1.172, "slab_gap_eV": 1.381, "highest_filled_state_shares": {"Si": 0.01, "O": 0.93, "Hf": 0.03, "Dy": 0.03, "Ce": 0.0}, "lowest_empty_state_shares": {"Si": 0.0, "O": 0.03, "Hf": 0.0, "Dy": 0.0, "Ce": 0.97}, "threshold_shift_V": -0.97, "largest_force_left_eV_per_angstrom": 0.586, "dopants": {"Ce": {"effective_coordination_number": 4.81, "oxygen_bond_angstrom": 2.237, "share_of_its_oxygens_on_Si": 0.69, "share_of_its_oxygens_on_Hf": 0.23}, "Dy": {"effective_coordination_number": 5.37, "oxygen_bond_angstrom": 2.291, "share_of_its_oxygens_on_Si": 0.68, "share_of_its_oxygens_on_Hf": 0.39}}, "Si_O_Si_bridges": 37, "oxygens_on_one_Si": 22, "O_O_bonds": 0}, "structure_from_the_learned_potentials": {"cell_angstrom": [10.5, 10.5, 29.0], "elements": "Si Si O O O Si O Si Si O O Si O O Si O O O O O O Si O O Si Si Si Si O O O Si O O O O Si O Si O O O O O Si O O O Si O O Si O Si O O Si O O O Si O Si O O O O O Si O Si O Hf O Hf O O O O O O O O O Hf Hf Hf Hf O O O O O O O Hf Hf Hf O O O O O Hf Hf O O O O Hf O Hf O O O Hf O Hf Hf O Hf O O Hf O O O O Hf Hf Hf O Hf O O O O O Hf O Hf O O O Dy O O O O O O O Dy Ce O Dy Dy O O Dy O Ce O Dy O", "tags": "110100111011100001001011010000100110001000000011011111000101111100111011111111111121212121222112112221222221222212122122121212212121112121111222111111111111111111111", "positions_angstrom": [[6.701, 4.221, 12.594], [5.832, 7.587, 9.39], [6.332, 1.3, 5.052], [2.546, 8.905, 16.437], [5.314, 8.679, 8.26], [4.929, 1.329, 5.906], [2.672, 1.076, 15.552], [8.224, 2.82, 10.116], [2.833, 0.139, 10.953], [9.841, 3.925, 6.779], [7.218, 3.362, 11.272], [9.316, 4.208, 14.606], [9.716, 2.625, 10.837], [1.359, 10.039, 5.299], [8.41, 9.022, 7.246], [3.289, 8.158, 5.479], [5.456, 6.79, 6.275], [5.819, 3.128, 13.428], [3.045, 9.826, 7.492], [9.927, 9.384, 6.817], [4.549, 6.66, 9.839], [8.284, 3.799, 7.241], [4.487, 8.249, 12.7], [8.868, 4.981, 15.935], [10.483, 0.13, 5.944], [9.432, 9.251, 15.031], [7.74, 1.018, 5.826], [6.879, 6.454, 6.97], [4.402, 2.863, 5.986], [0.426, 1.409, 6.814], [10.272, 0.444, 9.461], [3.821, 6.833, 6.258], [3.861, 0.31, 5.216], [6.384, 1.442, 15.741], [5.161, 4.414, 16.012], [8.003, 7.577, 6.641], [0.567, 2.962, 7.205], [3.082, 6.84, 7.736], [0.423, 1.845, 9.99], [7.867, 2.301, 6.813], [8.279, 9.181, 8.838], [9.19, 0.723, 5.073], [6.716, 6.516, 8.589], [3.444, 5.372, 5.632], [4.472, 10.071, 8.265], [1.948, 3.514, 6.631], [9.466, 2.586, 14.842], [1.841, 1.458, 10.705], [2.856, 9.693, 5.861], [7.43, 3.019, 18.349], [8.12, 4.38, 13.448], [3.415, 5.797, 8.939], [3.981, 10.496, 9.774], [7.177, 0.208, 16.395], [8.104, 3.951, 8.833], [0.556, 2.949, 8.823], [3.469, 4.04, 6.581], [1.905, 9.356, 11.197], [7.447, 10.14, 6.608], [6.516, 8.134, 10.717], [3.412, 10.246, 16.084], [3.683, 0.348, 12.366], [1.666, 5.58, 14.0], [0.235, 4.817, 14.071], [3.98, 4.497, 8.086], [5.157, 0.792, 7.439], [2.45, 5.497, 10.154], [7.85, 1.217, 9.833], [4.615, 9.804, 13.21], [7.414, 4.981, 6.545], [8.816, 10.329, 9.926], [9.047, 9.638, 11.373], [7.556, 6.622, 19.861], [9.298, 5.414, 20.161], [7.544, 1.515, 19.711], [2.108, 3.39, 16.411], [9.338, 0.206, 19.945], [2.32, 5.39, 20.096], [7.656, 8.159, 18.474], [6.206, 10.194, 13.116], [8.961, 8.136, 13.936], [5.833, 2.546, 20.368], [2.331, 9.619, 23.939], [5.81, 7.911, 20.266], [2.329, 2.935, 22.414], [2.274, 4.022, 18.413], [5.829, 8.184, 22.419], [9.435, 9.22, 18.558], [4.08, 6.78, 21.933], [5.842, 0.195, 19.548], [9.331, 9.615, 23.944], [7.579, 9.302, 22.127], [2.329, 1.558, 23.886], [9.346, 7.945, 20.278], [4.23, 2.944, 18.306], [4.082, 0.269, 23.511], [2.238, 9.178, 18.525], [9.274, 4.09, 18.623], [2.33, 6.809, 23.889], [0.58, 9.302, 22.124], [0.582, 6.781, 21.933], [7.989, 0.37, 17.817], [0.579, 4.052, 22.121], [5.83, 2.935, 22.414], [7.581, 0.268, 23.512], [2.327, 4.367, 23.94], [7.578, 6.782, 21.933], [0.528, 5.152, 18.294], [4.078, 1.531, 21.93], [7.58, 5.518, 23.512], [0.582, 1.53, 21.928], [9.33, 2.934, 22.413], [6.281, 7.17, 14.665], [5.831, 4.363, 23.943], [5.854, 6.581, 17.36], [4.079, 5.519, 23.515], [7.581, 1.53, 21.929], [5.745, 9.019, 18.473], [0.58, 5.518, 23.512], [9.33, 6.805, 23.887], [0.574, 1.325, 19.738], [4.08, 4.053, 22.126], [0.591, 7.979, 18.442], [9.33, 8.184, 22.418], [0.602, 0.03, 17.965], [4.083, 9.305, 22.122], [9.33, 1.554, 23.882], [3.721, 5.433, 18.031], [2.331, 8.185, 22.417], [4.163, 1.507, 19.693], [0.581, 0.269, 23.51], [3.981, 8.02, 18.377], [4.007, 6.519, 19.838], [2.268, 2.71, 20.096], [5.829, 9.613, 23.948], [2.411, 0.227, 19.823], [9.33, 4.365, 23.941], [2.338, 7.944, 20.277], [5.798, 4.501, 18.008], [9.31, 2.726, 20.228], [0.584, 6.517, 19.864], [5.831, 1.553, 23.881], [7.58, 4.053, 22.124], [5.827, 6.804, 23.889], [0.634, 1.626, 16.136], [4.3, 9.755, 14.816], [1.561, 6.869, 12.978], [5.937, 5.594, 12.258], [8.325, 10.486, 15.187], [0.3, 2.598, 18.147], [6.338, 9.335, 16.564], [2.409, 5.962, 15.38], [0.335, 8.762, 12.491], [6.831, 7.803, 12.814], [0.252, 9.96, 14.449], [7.343, 1.56, 13.803], [7.76, 6.872, 16.328], [4.017, 0.012, 17.634], [2.849, 4.609, 13.319], [4.082, 6.989, 16.194], [9.35, 8.573, 16.494], [3.812, 3.291, 15.058], [7.808, 5.458, 18.178], [3.547, 6.268, 11.886], [5.762, 5.383, 19.865]]}, "structure_after_r2SCAN": {"cell_angstrom": [10.5, 10.5, 29.0], "elements": "Si Si O O O Si O Si Si O O Si O O Si O O O O O O Si O O Si Si Si Si O O O Si O O O O Si O Si O O O O O Si O O O Si O O Si O Si O O Si O O O Si O Si O O O O O Si O Si O Hf O Hf O O O O O O O O O Hf Hf Hf Hf O O O O O O O Hf Hf Hf O O O O O Hf Hf O O O O Hf O Hf O O O Hf O Hf Hf O Hf O O Hf O O O O Hf Hf Hf O Hf O O O O O Hf O Hf O O O Dy O O O O O O O Dy Ce O Dy Dy O O Dy O Ce O Dy O", "tags": "110100111011100001001011010000100110001000000011011111000101111100111011111111111121212121222112112221222221222212122122121212212121112121111222111111111111111111111", "positions_angstrom": [[6.562, 4.415, 12.501], [5.783, 7.564, 9.361], [6.332, 1.3, 5.052], [1.942, 9.253, 16.039], [5.314, 8.679, 8.26], [4.929, 1.329, 5.906], [2.466, 1.259, 15.081], [8.196, 2.854, 10.116], [2.738, 0.162, 10.863], [9.841, 3.925, 6.779], [7.231, 3.4, 11.33], [9.062, 4.411, 14.388], [9.675, 2.647, 10.834], [1.359, 10.039, 5.299], [8.41, 9.022, 7.246], [3.289, 8.158, 5.479], [5.456, 6.79, 6.275], [5.718, 3.318, 13.33], [3.045, 9.826, 7.492], [9.927, 9.384, 6.817], [4.503, 6.656, 9.812], [8.284, 3.799, 7.241], [4.331, 8.265, 12.389], [8.692, 5.023, 15.843], [10.483, 0.13, 5.944], [9.118, 9.465, 14.765], [7.74, 1.018, 5.826], [6.879, 6.454, 6.97], [4.402, 2.863, 5.986], [0.426, 1.409, 6.814], [10.177, 0.493, 9.412], [3.821, 6.833, 6.258], [3.861, 0.31, 5.216], [5.976, 1.602, 15.298], [4.962, 4.735, 15.922], [8.003, 7.577, 6.641], [0.567, 2.962, 7.205], [3.082, 6.84, 7.736], [0.357, 1.861, 9.973], [7.867, 2.301, 6.813], [8.279, 9.181, 8.838], [9.19, 0.723, 5.073], [6.716, 6.516, 8.589], [3.444, 5.372, 5.632], [4.472, 10.071, 8.265], [1.948, 3.514, 6.631], [9.068, 2.773, 14.376], [1.771, 1.491, 10.674], [2.856, 9.693, 5.861], [7.079, 3.198, 17.85], [7.896, 4.955, 13.312], [3.387, 5.785, 8.925], [3.938, 10.513, 9.746], [6.85, 0.445, 16.002], [8.104, 3.951, 8.833], [0.556, 2.949, 8.823], [3.469, 4.04, 6.581], [1.788, 9.39, 11.083], [7.447, 10.14, 6.608], [6.51, 8.19, 10.623], [3.037, 10.359, 15.659], [3.573, 0.409, 12.259], [1.421, 5.757, 14.056], [0.036, 4.899, 13.899], [3.98, 4.497, 8.086], [5.157, 0.792, 7.439], [2.383, 5.474, 10.104], [7.756, 1.265, 9.855], [4.444, 9.763, 13.005], [7.414, 4.981, 6.545], [8.734, 10.374, 9.899], [8.943, 9.747, 11.36], [7.07, 6.953, 19.41], [8.841, 5.786, 19.593], [7.16, 1.77, 19.261], [1.868, 3.562, 15.985], [8.93, 0.571, 19.568], [1.877, 5.75, 19.632], [7.272, 8.511, 18.122], [6.024, 10.154, 12.962], [8.66, 8.276, 13.747], [5.385, 3.03, 19.779], [1.897, 9.999, 23.461], [5.311, 8.282, 19.828], [1.895, 3.315, 21.936], [1.789, 4.368, 17.926], [5.394, 8.564, 21.941], [9.008, 9.554, 18.202], [3.645, 7.16, 21.455], [5.454, 0.516, 19.11], [8.896, 9.995, 23.466], [7.144, 9.682, 21.649], [1.894, 1.939, 23.408], [8.934, 8.298, 19.875], [3.912, 2.973, 17.625], [3.647, 0.65, 23.033], [1.753, 9.472, 18.083], [8.86, 4.423, 18.037], [1.895, 7.189, 23.411], [0.145, 9.682, 21.646], [0.148, 7.161, 21.454], [7.64, 0.673, 17.411], [0.145, 4.432, 21.643], [5.395, 3.316, 21.936], [7.146, 0.648, 23.034], [1.893, 4.747, 23.462], [7.143, 7.162, 21.455], [0.133, 5.472, 17.848], [3.644, 1.911, 21.452], [7.146, 5.899, 23.034], [0.148, 1.91, 21.45], [8.895, 3.315, 21.935], [5.856, 7.192, 14.488], [5.396, 4.744, 23.465], [5.458, 7.187, 17.271], [3.645, 5.899, 23.037], [7.146, 1.911, 21.451], [5.244, 9.211, 17.959], [0.146, 5.898, 23.034], [8.896, 7.186, 23.409], [0.145, 1.715, 19.255], [3.646, 4.433, 21.648], [0.135, 8.298, 18.038], [8.895, 8.565, 21.94], [0.154, 0.38, 17.551], [3.648, 9.685, 21.644], [8.895, 1.935, 23.404], [3.463, 5.55, 17.725], [1.896, 8.565, 21.939], [3.782, 1.722, 19.221], [0.146, 0.65, 23.032], [3.403, 8.236, 17.861], [3.582, 6.847, 19.392], [1.874, 3.079, 19.561], [5.395, 9.993, 23.47], [2.026, 0.587, 19.308], [8.896, 4.745, 23.463], [1.907, 8.303, 19.842], [5.416, 4.464, 17.972], [8.934, 3.093, 19.718], [0.135, 6.842, 19.425], [5.396, 1.933, 23.403], [7.146, 4.433, 21.646], [5.392, 7.184, 23.411], [0.362, 1.856, 15.656], [3.935, 9.599, 14.544], [1.385, 6.945, 12.883], [5.71, 5.676, 12.032], [8.056, 10.747, 14.846], [-0.081, 2.933, 17.608], [6.099, 9.536, 16.119], [1.753, 6.36, 15.481], [0.217, 8.845, 12.407], [6.655, 7.777, 12.674], [-0.047, 10.162, 14.196], [7.109, 1.613, 13.327], [7.33, 7.149, 16.093], [3.756, 0.155, 17.134], [2.802, 4.927, 13.59], [3.792, 6.958, 15.891], [8.942, 8.81, 16.21], [3.852, 3.246, 15.124], [7.223, 5.665, 17.778], [3.36, 6.29, 11.863], [5.348, 5.714, 19.594]]}, "notes_on_the_results": {"known_limit": "Where our DFT code holds a lanthanide's 4f shell in the core, it uses pslibrary's PAW files with an added f projector. That projector was set by agreement with VASP, so a repeat in VASP isn't wholly independent. "}, "run_times": ["melt and quench of 2 cells with the learned potential PET-MAD, 64 runs (165 atoms): 2,135 to 6,013 s each on 4 vCPUs (AMD EPYC, Intel Xeon).", "r²SCAN relaxation in our DFT code, 128 runs (165 atoms): 300 to 4,334 s each on 16 vCPUs (AMD EPYC, Intel Xeon).", "HSE06 single point in our DFT code, 4 runs (165 atoms): 596 to 1,143 s each on 16 vCPUs (AMD EPYC, Intel Xeon)."]}